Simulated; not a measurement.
{"formula": "NbCoNiGa", "space_group": "F-43m", "property": "magnetocrystalline anisotropy and orbital moments", "method": {"name": "r²SCAN with spin–orbit coupling, in the projected form, by second variation, summed by tetrahedra", "program": "dft", "known_error": "On 20 ferromagnetic metals in our tests, given their measured structures and orders, it had the measured easy direction for 16 and the anisotropy constant within a factor of two for 10, but another order can reverse its sign. r²SCAN has no unique form for spins that can tilt. On 60 random magnets with small cells, in the DFT code but with smearing, older PAW data and coarser k-meshes, the spin–orbit part in its multicollinear form, which we trust less, differed from the projected form's by a median of 21%, and had the other sign for 6. In the projected form, second variation came within 10% of self-consistent runs for 56 of the 58 of those that had both."}, "notes": ["In the calculated order, spins are opposed in half of the Co–Co pairs at 4.21 Å and in all at 5.95 Å. The real crystal's pattern can be another.", "The anisotropy is for 0 K, and includes the dipolar energy. We haven't tested the orbital moments against measurements.", "The remaining notes are on the crystal's structure and ground state.", "r²SCAN puts the magnetic metals Cr, Fe and Co too low in energy beside many of their compounds, so one that has been made can seem unstable, most of all where that element is among its competing phases.", "r²SCAN can give a metal moments that are too large, or that the real one lacks, and can choose the wrong order."], "caution": "The crystal's structure or ground state is in some doubt; see the notes after the results.", "values": {"anisotropy_constant_MJ_per_m3": -0.29, "anisotropy_energy_meV_per_magnetic_atom": -0.097, "easy_plane_at_right_angles_to": "[1 −1 1]", "direction_is_clear_of_the_k_point_error": true, "orbital_moments_μB": {"spins along [1 −1 1]": {"Co": 0.049, "Ni": 0.008}, "spins along [110]": {"Co": 0.054, "Ni": 0.005}}}, "structure": {"cell": {"a": 5.949}, "sites": [["Nb", "4a", 0, 0, 0], ["Co", "4c", 0.25, 0.25, 0.25], ["Ni", "4d", 0.75, 0.75, 0.75], ["Ga", "4b", 0.5, 0.5, 0.5]], "relaxed_in": "r²SCAN", "starting_structure": "a calculated one from the Open Quantum Materials Database"}, "ground_state": {"method": "r²SCAN", "program": "dft", "energy_above_hull_meV_per_atom": 63, "magnetic_order": "antiferromagnetic"}, "notes_on_the_results": {"notes": ["Spin–orbit coupling is added to the collinear state by second variation. In r²SCAN the spin moments within atomic spheres are Co ±1.47, Ni ±0.13 μB.", "The spins lie in the plane at right angles to [1 −1 1]. Along [1 −1 1] they cost 0.097 meV per magnetic atom more, so K = −0.295 MJ/m³, to within about 0.041 from the k-points and how they are summed. The order has less symmetry than the crystal, and this is for the domain whose spins are reversed by the shortest step along [101] and kept by that along [011].", "In meV per magnetic atom, the energy along [110] less that along [1 −1 1] is made of −0.095 from spin–orbit coupling in second variation with smearing, +0.010 from removing the smearing and −0.012 from the dipolar fields between the atoms (without a sample's shape). Half the change in each element's spin–orbit energy is Nb +0.003, Co −0.086, Ni −0.022, Ga +0.012. That splits what two elements cause together equally between them, and would add up to the first part if second order were exact.", "Orbital moments are means over a site's atoms, projected on orthogonalised (Löwdin) atomic orbitals, in second variation, and positive where parallel to the atom's spin.", "The dipolar part is summed over the spin density of the run without spin–orbit coupling. It leaves out each atom's field on itself, taking an atom to be all the points that lie nearest to it.", "In its projected form, r²SCAN sees the spin density only along the direction that is being tested, so a tilt of the spins away from that direction has no exchange field.", "The finest k-mesh has 3,136 points. The directions' energies are summed on it by tetrahedra, which have no smearing but converge more slowly with the k-mesh. The density, the spin and orbital moments and the elements' shares have a Gaussian smearing of 0.1 eV. The PAW data and the cutoff, of 561 eV, are the defaults of the DFT code.", "The remaining notes are on the crystal's structure and ground state.", "In its magnetic order, a distortion strains the crystal by up to 0.5% and shifts atoms by up to 0.03 Å, which is averaged out in the structure that is given."]}, "run_times": {"this_property": ["r²SCAN single point (8 atoms, 392 k-points, spin-polarised): 16 s on 4 vCPUs (Intel Xeon).", "NumPy and SciPy, dipolar sum over the spin density: 3 s on 4 vCPUs (Intel Xeon).", "r²SCAN single point with force-theorem magnetic anisotropy, continued from the converged state, 2 runs (8 atoms, 392 k-points, spin-polarised): 51 s and 3.2 min (3,136-point k-mesh for the non-self-consistent bands) on 4 vCPUs (Intel Xeon).", "Together these used 18 vCPU-minutes."]}}